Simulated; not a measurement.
{"formula": "Ta2IrSi2", "space_group": "C2/m", "property": "plasma frequency and Fermi velocity", "method": {"name": "r²SCAN", "program": "The DFT code and BoltzTraP2 26.3.1", "known_error": "In our tests on 28 metals, its plasma frequencies missed the measured ones by 13% in the median and were mostly too high, most of all in the magnets Fe and FeSn, at 1.7 and 2.6 times the measured."}, "notes": ["BoltzTraP2 interpolated the bands from 3120 irreducible k-points. The sums over the Fermi surface are at 300 K, without spin–orbit coupling. The plasma frequency is Drude's, unscreened. All electrons are taken to have one mean free path λ, which isn't calculated. Correlations that make electrons heavier are left out."], "structure": {"cell": {"a": 9.993, "b": 3.784, "c": 9.106, "beta": 118.9}, "sites": [["Ta", "4i", 0.0233, 0, 0.1846], ["Ta", "4i", 0.1891, 0, 0.5982], ["Ir", "4i", 0.2893, 0, 0.1402], ["Si", "4i", 0.3669, 0, 0.9313], ["Si", "4i", 0.4711, 0, 0.6127]], "relaxed_in": "r²SCAN", "starting_structure": "a calculated one from the Alexandria database"}, "values": {"plasma_frequency_eV": 2.6, "rms_fermi_velocity_1e5_m_per_s": 3.8, "resistivity_times_mean_free_path_1e-16_ohm_m2": 29.6, "lowest_plasma_frequency_eV": 2.41, "highest_plasma_frequency_eV": 2.77, "resistivity_times_mean_free_path_along_best_axis_1e-16_ohm_m2": 26.7, "resistivity_times_mean_free_path_along_worst_axis_1e-16_ohm_m2": 33.2}, "ground_state": {"method": "r²SCAN", "program": "dft", "energy_above_hull_meV_per_atom": 121, "magnetic_order": "none"}, "notes_on_the_results": {"notes": ["The plasma frequency is 2.77 eV along c, 2.60 normal to the bc plane and 2.41 along b, with a root mean square of 2.60. On their own k-mesh, these sums have 0.27 states per eV and atom at the Fermi level.", "The resistivity times λ is 26.7 × 10⁻¹⁶ Ω m² at 11° from c, 29.5 at 11° from the normal to the bc plane and 33.2 along b, with a harmonic mean of 29.6."]}, "run_times": {"this_property": ["r²SCAN single point with band energies, 8 runs (10 atoms, 300 k-points): from 10 s (bands at 320 k-points) to 26 s (bands at 1,560 k-points) on 16 vCPUs, summing to 2.2 min.", "BoltzTraP2, band interpolation and Boltzmann transport, 4 runs (10 atoms, 5 bands): from 3 s (134 irreducible k-points) to 53 s (3,120 irreducible k-points) on 4 vCPUs (Intel Xeon), summing to 70 s.", "Together these used 40 vCPU-minutes."]}}